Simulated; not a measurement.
{"formula": "Mn2ZnGa", "space_group": "P4/mmm", "property": "relaxed structure and formation energy", "method": {"name": "r²SCAN", "program": "dft", "known_error": "On magnetic metals in our tests, it missed measured formation enthalpies by 0.08 eV per atom and volumes by 2% on average. Its competing phases and elements may have used any of our builds. Put on one zero, their energies agreed within 0.13 meV per atom in nine of ten, but about one magnetic run in fifty ended in another state."}, "notes": ["A learned potential took the relaxation's first steps, and DFT finished it. No distortion of lower symmetry was looked for, except any that an order of spins or orbitals brings, so the crystal may be unstable against one.", "In our tests the cohesive energies of 22 transition metals missed by 0.4 eV per atom on average, and a compound carries its elements' errors in proportion.", "The states at the Fermi level are averaged over about 0.1 eV.", "The formation energy is relative to antiferromagnetic δ-Mn (lower in r²SCAN than its usual form), hcp Zn and α-Ga.", "r²SCAN can give a metal moments that are too large, or that the real one lacks, and can choose the wrong order.", "r²SCAN's large moments on Mn made several metals' volumes over 5% too large in our tests."], "values": {"formation_energy_eV_per_atom": -0.152, "energy_above_hull_meV_per_atom": 36, "cohesive_energy_eV_per_atom": 2.84, "band_gap_eV": 0.0, "states_at_fermi_level_per_eV_per_atom": 0.42, "unenhanced_sommerfeld_coefficient_mJ_per_K2_per_mol_of_atoms": 0.99, "density_g_per_cm3": 7.14, "volume_Å3_per_atom": 14.23, "magnetic_order": "antiferromagnetic", "kind_of_order_is_decided_in_this_method": true, "net_moment_μB_per_formula_unit": 0.0, "dimensions_of_bonding": 3, "is_polar": false, "nearest_neighbours_Å": {"Mn–Ga": 2.65, "Mn–Zn": 2.65}, "neighbours": {"Mn": "4 Ga at 2.65 Å, 4 Zn at 2.65 Å and 2 Mn at 2.82 and 2.83 Å", "Zn": "8 Mn at 2.65 Å and 2 Ga at 2.82 Å", "Ga": "8 Mn at 2.65 Å and 2 Zn at 2.82 Å"}, "shortest_distances_of_other_pairs_Å": {"Zn–Zn": 3.18, "Ga–Ga": 3.18}, "lowest_mixture_of_other_formulas": [{"formula": "MnGa", "space_group": "P4/mmm", "share_of_atoms": 0.5, "formation_energy_eV_per_atom": -0.236, "structure_is_from": "the Materials Project"}, {"formula": "MnZn", "space_group": "Pm-3m", "share_of_atoms": 0.5, "formation_energy_eV_per_atom": -0.111, "structure_is_from": "the Materials Project"}], "energy_above_that_mixture_meV_per_atom": 22}, "structure": {"cell": {"a": 3.176, "c": 5.645}, "sites": [["Mn", "2g", 0, 0, 0.2504], ["Zn", "1c", 0.5, 0.5, 0], ["Ga", "1d", 0.5, 0.5, 0.5]], "relaxed_in": "r²SCAN", "before_relaxation": {"source": "a calculated one from the Alexandria database", "space_group": "P4/mmm", "cell": {"a": 3.13, "c": 5.553}, "sites": [["Mn", "2g", 0, 0, 0.2519], ["Zn", "1c", 0.5, 0.5, 0], ["Ga", "1d", 0.5, 0.5, 0.5]]}}, "notes_on_the_results": {"notes": ["The hull is built from a list of measured and predicted phases of these elements, in the same method. Most of those were relaxed by a learned potential and then loosely by DFT, which in a few left the potential's cell as it was. Where a further search of such a phase's structure and magnetic order ended lower and lowers the hull, that result counts.", "The crystal lies 36 meV per atom above another structure of this formula, one from Alexandria in space group P4/mmm too but with its atoms arranged differently. That structure has a formation energy of −0.187 eV per atom and 14.2 Å³ per atom, and is listed with 4 atoms in its primitive cell."]}, "run_times": {"relaxation_and_ground_state": ["The learned potential PET-OMat, first guess at the structure, which DFT may not use (4 atoms): 9 s on 4 vCPUs (AMD EPYC).", "r²SCAN single point, 27 runs (spin-polarised): from 4 s (4 atoms, 192 k-points) to 8 s (8 atoms, 720 k-points) on 4 vCPUs (AMD EPYC), summing to 2.6 min.", "r²SCAN single point, 3 runs (spin-polarised): from 5 s (8 atoms, 780 k-points) to 9 s (8 atoms, 1,944 k-points) on 16 vCPUs (AMD EPYC), summing to 21 s.", "r²SCAN relaxation (4 atoms, 720 k-points, spin-polarised, 9 steps): 13 s on 4 vCPUs (AMD EPYC).", "r²SCAN relaxation, 10 runs (spin-polarised): from 4 s (8 atoms, 400 k-points, 2 steps) to 15 s (8 atoms, 350 k-points, 12 steps) on 16 vCPUs (AMD EPYC), summing to 81 s.", "r²SCAN single point with band energies (8 atoms, 1,944 k-points, bands at 184 k-points, spin-polarised): 9 s on 16 vCPUs (AMD EPYC).", "Together these used 42 vCPU-minutes."]}}